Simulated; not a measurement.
{"formula": "CoPaON", "space_group": "P4/mmm", "property": "plasma frequency and Fermi velocity", "method": {"name": "r²SCAN", "program": "The DFT code and BoltzTraP2 26.3.1", "known_error": "In our tests on 28 metals, its plasma frequencies missed the measured ones by 13% in the median and were mostly too high, most of all in the magnets Fe and FeSn, at 1.7 and 2.6 times the measured."}, "notes": ["BoltzTraP2 interpolated the bands from 332 irreducible k-points. The sums over the Fermi surface are at 300 K, without spin–orbit coupling, averaged over magnetic domains. The plasma frequency is Drude's, unscreened. All electrons are taken to have one mean free path λ, which isn't calculated. Correlations that make electrons heavier are left out.", "In reality an actinide's 5f bands are much changed by spin–orbit coupling and by correlation, which are left out, so these figures are only a rough guide wherever those bands reach the Fermi level.", "These are the figures of the magnetic order that is given, and can change much with that order.", "The remaining notes are on the crystal's structure and ground state.", "Few compounds of Pa have been made, so a missing competing phase is likelier than usual.", "DFT can miss strong correlation in the 5f bands of protactinium, so the real states at the Fermi level may be quite different.", "r²SCAN can give a metal moments that are too large, or that the real one lacks, and can choose the wrong order."], "structure": {"cell": {"a": 3.401, "c": 4.416}, "sites": [["Co", "1a", 0, 0, 0], ["Pa", "1d", 0.5, 0.5, 0.5], ["O", "1c", 0.5, 0.5, 0], ["N", "1b", 0, 0, 0.5]], "relaxed_in": "r²SCAN", "starting_structure": "a calculated one from the Open Quantum Materials Database"}, "values": {"plasma_frequency_eV": 3.08, "rms_fermi_velocity_1e5_m_per_s": 2.94, "resistivity_times_mean_free_path_1e-16_ohm_m2": 16.0, "lowest_plasma_frequency_eV": 2.44, "highest_plasma_frequency_eV": 3.36, "resistivity_times_mean_free_path_along_best_axis_1e-16_ohm_m2": 13.7, "resistivity_times_mean_free_path_along_worst_axis_1e-16_ohm_m2": 24.3}, "ground_state": {"method": "r²SCAN", "program": "dft", "energy_above_hull_meV_per_atom": 692, "magnetic_order": "antiferromagnetic"}, "notes_on_the_results": {"notes": ["The plasma frequency is 3.36 eV in the ab plane and 2.44 along c, with a root mean square of 3.08. On their own k-mesh, these sums have 0.54 states per eV and atom at the Fermi level.", "The resistivity times λ is 13.7 × 10⁻¹⁶ Ω m² in the ab plane and 24.3 along c, with a harmonic mean of 16.0."]}, "run_times": {"this_property": ["r²SCAN single point with band energies, 3 runs (8 atoms, 2,048 k-points, spin-polarised): from 40 s (bands at 132 k-points) to 54 s (bands at 320 k-points) on 16 vCPUs (Intel Xeon), summing to 2.3 min.", "BoltzTraP2, band interpolation and Boltzmann transport, 2 runs (8 atoms, 10 bands): 4 s (132 irreducible k-points) and 4 s (332 irreducible k-points) on 4 vCPUs (AMD EPYC).", "Together these used 37 vCPU-minutes."]}}